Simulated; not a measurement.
{"formula": "AgAlO2", "space_group": "Pna2_1", "property": "point defect", "of": {"defect": "Be on Al's site"}, "method": {"name": "HSE06 supercell at one k-point, with the atoms held where r²SCAN left them after a search in PBEsol, and corrected for its size", "program": "VASP 6.6.1, with our DFT code for the band gap and the permittivities, and pydefect 0.10.1 for the correction", "known_error": "Only two deep acceptors' levels were checked, which were 0.06 and 0.13 eV deeper than measured; it binds localised holes less deeply than our study in r²SCAN, by up to 2 eV in the widest gaps."}, "notes": ["Charges from +1 to −1 were calculated, in a supercell of 64 atoms whose images lie 10.3 Å apart. There, at one mean-value k-point, away from Γ, VASP relaxed six defect structures with PBEsol, and then, with r²SCAN, the best at each charge that the defect held. A relaxation stops, often at its first step in the second functional, once it is predicted to gain under 4 meV more in the first or 8 meV in the second, and that gain is counted. One that runs out of steps may have up to 50 meV left. The size correction (after Kumagai and Oba) uses a static permittivity of 7.6 to 9.8 by axis.", "Only the nearest neighbours are listed, so longer bonds may be left out.", "The remaining notes are on the crystal's structure and ground state.", "A real form can lie above another if it is made at high pressure or temperature. DFT can also misrank two forms, as r²SCAN puts rutile above anatase, and hcp Co above bcc.", "r²SCAN puts Cu's and Ag's filled d levels too high, so such a compound's gap is typically 0.8 to 1.5 eV too narrow, and can close."], "values": {"host_band_gap_eV": 2.39, "stable_charges": [0, -1], "further_charges_may_be_stable": true, "transition_levels": [{"charges": "0/-1", "above_valence_band_eV": 0.77, "below_conduction_band_eV": 1.62}]}, "structure": {"cell": {"a": 5.395, "b": 6.97, "c": 5.417}, "sites": [["Ag", "4a", 0.053, 0.135, 0], ["Al", "4a", 0.0643, 0.6245, -0.0002], ["O", "4a", 0.0313, 0.5682, 0.3145], ["O", "4a", 0.1217, 0.1735, 0.4355]], "relaxed_in": "r²SCAN", "starting_structure": "a measured one from the Crystallography Open Database"}, "ground_state": {"method": "r²SCAN", "program": "our DFT code", "energy_above_hull_meV_per_atom": 83, "magnetic_order": "none"}, "notes_on_the_results": {"notes": ["VASP then ran HSE06 on three of the defect's structures and on the perfect cell, with the atoms held. Those are the states that were stable in r²SCAN or might become so, and the hybrid hasn't tested any other charge. The valence-band top is the perfect cell's highest level, moved by r²SCAN's step from its k-point to the true top, and the gap of 2.4 eV is HSE06's by our DFT code.", "As the Fermi level rises through the gap, the defect's charge goes from 0 to −1. (0/−1) lies 0.77 eV above the valence-band top and 1.62 eV below the conduction-band bottom. No positive state was found to be stable in the gap (but no starting structure put a second hole into the first one's distortion).", "Counting from the valence-band top, the study from r²SCAN's energies, in the same gap, has (0/−1) at 1.32 eV. That study's energy at a charge of 0 isn't plain r²SCAN's, whose self-interaction tends to spread a carrier. The trapped hole's energy is taken from its orbital, as calculated in the same structure without that carrier.", "At a charge of −1, it has 4 O at 1.65 Å, where Al had 4 O at 1.76 Å. At a charge of 0, with one unpaired electron and 80% of the atoms' spin on one Ag and two O, it has 4 O at 1.63 to 1.71 Å, where Al had 4 O at 1.76 Å.", "With self-interaction taken out, the study in r²SCAN traps a hole 1.32 eV from the valence-band top, at a charge of 0. Methods can differ by half an eV or more on such a carrier, even on one structure.", "The remaining notes are on the crystal's structure and ground state.", "The crystal lies 83 meV per atom above another structure of this formula, a measured one (COD 1509232) in space group P6_3/mmc."]}, "run_times": {"this_property": ["Our DFT code, r²SCAN single point (16 atoms, 54 k-points): 9 s on 4 vCPUs (AMD EPYC).", "Our DFT code, HSE06 single point (16 atoms, 90 k-points): 58 s on 16 vCPUs (AMD EPYC).", "Our DFT code, r²SCAN single point with band energies (16 atoms, 108 k-points, bands at 4 k-points): 19 s on 4 vCPUs (AMD EPYC).", "Our DFT code, r²SCAN DFPT Γ-point phonons, permittivity and Born charges with their ground state (16 atoms, 96 k-points, further k-points of its own for the field's response): 84 s on 16 vCPUs (AMD EPYC).", "pydefect, finite-size charge corrections, 15 runs: 2 to 4 s each on 4 vCPUs (AMD EPYC), summing to 45 s.", "Its runs, timed or not, include those on the perfect crystal, and the semilocal search for the defect's structures."]}}